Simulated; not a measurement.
{"formula": "WMoS4", "space_group": "Cmm2", "property": "point defect", "of": {"defect": "Mo on W's site"}, "method": {"name": "HSE06 supercell at one k-point, with the atoms held where r²SCAN+rVV10 left them after a search in PBEsol, and corrected for its size", "program": "VASP 6.6.1, with our DFT code for the band gap and the permittivities, and pydefect 0.10.1 for the correction", "known_error": "This sort of defect wasn't checked systematically, but donors' levels deeper than 0.1 eV were 0.3 eV from measured ones on average, and anion vacancies' 0.5 eV."}, "notes": ["Charges from +2 to −2 were calculated, in a supercell of 48 atoms whose images lie 9.6 Å apart. There, at one mean-value k-point, away from Γ, VASP relaxed 13 defect structures with PBEsol, and then, with r²SCAN+rVV10, the best at each charge that the defect held. A relaxation stops, often at its first step in the second functional, once it is predicted to gain under 4 meV more in the first or 8 meV in the second, and that gain is counted. One that runs out of steps may have up to 50 meV left. The size correction (after Kumagai and Oba) uses a static permittivity of 5.3 to 14.0 by axis.", "Where Mo has a partly filled d or f shell, its levels are less sure, since its structures and spins are r²SCAN's, and a hybrid too can misplace such a shell.", "An electron that might trap itself beside it wasn't sought. Only the nearest neighbours are listed, so longer bonds may be left out."], "caution": "The crystal's structure or ground state is in some doubt; see the notes after the results.", "structure": {"cell": {"a": 3.179, "b": 12.644, "c": 5.488}, "sites": [["W", "2a", 0, 0, 0], ["Mo", "2b", 0, 0.5, 0.4978], ["S", "4e", 0, 0.1233, 0.3318], ["S", "4e", 0, 0.3769, 0.833]], "relaxed_in": "r²SCAN+rVV10", "starting_structure": "a calculated one from the Open Quantum Materials Database"}, "values": {"host_band_gap_eV": 1.53, "stable_charges": [0], "transition_levels": []}, "ground_state": {"method": "r²SCAN+rVV10", "program": "our DFT code", "energy_above_hull_meV_per_atom": 3, "magnetic_order": "none"}, "notes_on_the_results": {"notes": ["VASP then ran HSE06 on one of the defect's structures and on the perfect cell, with the atoms held. Those are the states that were stable in r²SCAN or might become so, and the hybrid hasn't tested any other charge. The valence-band top is the perfect cell's highest level, moved by r²SCAN's step from its k-point to the true top, and the gap of 1.5 eV is HSE06's by our DFT code. These values leave out spin–orbit coupling, which narrows the ground state's gap by 0.05 eV.", "The defect is neutral at every Fermi level, with no level found in the gap. No positive state was found to be stable in the gap. No negative state was found to be stable in the gap.", "Counting from the valence-band top, the study from r²SCAN+rVV10's energies, in the same gap, has no level in the gap.", "At a charge of 0, it has 6 S at 2.40 Å, where W had 6 S at 2.40 Å.", "The remaining notes are on the crystal's structure and ground state.", "At its size, the gap in r²SCAN+rVV10 is typically 20 to 40% too narrow, by our tests, and can be under half the real one."]}, "run_times": {"this_property": ["Our DFT code, r²SCAN single point, 2 runs (6 atoms): 5 s (120 k-points) and 9 s (360 k-points) on 4 vCPUs (AMD EPYC).", "Our DFT code, r²SCAN single point with band energies, 4 runs (6 atoms): from 6 s (120 k-points, bands at 35 k-points) to 8 s (162 k-points, bands at 4 k-points) on 4 vCPUs (AMD EPYC), summing to 30 s.", "Our DFT code, HSE06 single point with band energies (6 atoms, 162 k-points, bands at 3 k-points): 60 s on 16 vCPUs (AMD EPYC).", "Our DFT code, r²SCAN DFPT Γ-point phonons, permittivity and Born charges with their ground state (6 atoms, 160 k-points, further k-points of its own for the field's response): 25 s on 16 vCPUs (AMD EPYC).", "pydefect, finite-size charge corrections, 12 runs: 2 to 4 s each on 4 vCPUs, summing to 35 s.", "Its runs, timed or not, include those on the perfect crystal, and the semilocal search for the defect's structures."]}}